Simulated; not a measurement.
{"title": "Diffusion of Rh through Mo₂C, by Mo vacancies", "series": ["Guests in Mo₂C, on the Mo site", "Rh in conducting carbides, on a metal's site"], "method": "Plane-wave PAW DFT in our DFT code, in a neutral periodic cell of the ideal crystal, of fixed size, at 0 K, with no zero-point energy or spin–orbit coupling. The learned potential PET-OMat-S 1.0 proposed starting structures, and gives none of the values. r²SCAN relaxed them with quicker settings: a 2×2×2 k-mesh, a smearing of 0.2 eV, coarser grids, larger cores for a host's late metals, and plane waves that fade out around 390 eV. r²SCAN's energies are single points at those structures, on a 6×6×5 mesh (interpolated from a coarser one) with that cutoff at 450 eV and a search for lower electronic and magnetic states, and are extrapolated from a smearing of 0.1 eV to none. PBEsol, RPBE and optB86b-vdW gave single points on the coarse mesh, with spin only where r²SCAN has moments and with those structures stretched to each one's own lattice, and take r²SCAN's correction for the mesh.", "search": "The potential found 51 forms and tried 135 paths between them. r²SCAN then made 16 relaxations, screened the saddles that could matter by single points, and made 19 climbing-image elastic bands, from bent starts. No saddle's vibrations were calculated. The search allows one vacancy, within 5.6 Å of the guest, and at most one host atom on a wrong site, so it leaves out clusters of vacancies. This is diffusion through the perfect lattice, while in a real film grain boundaries are often much faster.", "definitions": "The migration barrier is the highest saddle of the lowest path found on which the guest can travel without end, over the defect's lowest form. The pair has to travel as a whole, so the vacancy must also get round the guest, or leave it and come back. A binding energy is positive where the two attract. The activation energies are the highest saddle over the lone guest on its site, with and without the cost of making the vacancy, and hold at low temperature while few guests are paired. But where a vacancy costs less than the binding energy, most guests on these sites are paired in equilibrium, so the one with equilibrium vacancies counts from the pair, and equals the migration barrier. Clusters aren't allowed for. A guest that prefers another sort of site has to pay that difference too. A removed host atom goes to a reservoir at either of two limits. Each is where the host meets that pure element (body-centred cubic Mo; diamond) or, if that comes first, where the other element's vacancies cost nothing. Each method has its own limits, which are named as in r²SCAN. These are outer bounds, which ignore antisites, the host's other compounds and any that the guest would form. A relaxation volume is by how much the defect would swell the crystal at a fixed shape (which the bulk modulus also assumes), and directions are on the conventional cell's three axes.", "known_errors": "Against measurements, the main method's activation energies with equilibrium vacancies, taken at a pure element's chemical potential or midway between the two and not at these records' narrower limits, were 51% off on average (2.25 eV, and at worst 101% too high, for Mo in MoSi₂) for 10 cases in TiC, ZrC, NbC, NiAl, MoSi₂, TiSi₂, CoSi₂ and TiN, and 9 were too high. That misses our mark for the values. The other functionals erred alike. The cell's size and the search's limits explain a part. The rest, which wasn't tested, is probably that real samples are off stoichiometry, and diffuse by clusters of defects or along boundaries. So diffusion in a real film may be many decades faster. The barrier wasn't checked apart from the other terms. In tests, a final mesh 1.6 times as dense moved 9 barriers by 0.01 eV on average (0.4% of their size, and 0.03 eV at most), and 21 vacancies' formation energies by 0.03 eV on average (1.4% of their size, and 0.13 eV at most). Cells of twice the size moved 14 barriers by 0.09 eV on average (3.0% of their size, and 0.39 eV at most), and 12 vacancies' formation energies by 0.07 eV on average (2.3% of their size, and 0.29 eV at most). VASP in our DFT code's place moved 7 barriers by 0.01 eV on average (0.3% of their size, and 0.02 eV at most), and 4 vacancies' formation energies by 0.01 eV on average (0.3% of their size, and 0.02 eV at most). The search can miss a lower path or form. Of 53 routes that a test searched again, twice as hard and with other potentials, 4 ended with a saddle or a resting form over 0.1 eV lower, and 2 with one that much higher, by up to 23% of the barrier. Binding energies are less sure in proportion. The denser mesh moved 7 of them by 0.03 eV on average (9% of their size, and 0.06 eV at most), and the larger cells moved 10 by 0.04 eV (10%, and 0.14 eV at most).", "host": {"name": "Mo₂C", "structure": "anti-α-PbO₂ type", "space_group": "Pbcn (60)", "r²SCAN lattice constants, Å": [4.725, 6.052, 5.209], "r²SCAN bulk modulus, GPa": 308, "supercell": "144 sites, at least 12.05 Å from their images", "formation energy, eV per atom": {"r²SCAN": -0.17, "PBEsol": -0.2, "RPBE": -0.18, "optB86b-vdW": -0.19}, "r²SCAN mean Bader charges, e": {"Mo": 0.8, "C": -1.61}, "r²SCAN chemical potentials, in eV from the pure elements'": {"Mo-rich": {"Mo": 0.0, "C": -0.51}, "C-rich": {"Mo": -0.25, "C": 0.0}}}, "values": {"migration barrier, eV": {"r²SCAN": 2.78, "PBEsol": 2.9, "RPBE": 2.75, "optB86b-vdW": 2.79}, "vacancy's formation energy, eV": {"against pure Mo": {"r²SCAN": 2.52, "PBEsol": 2.93, "RPBE": 2.46, "optB86b-vdW": 2.77}, "Mo-rich": {"r²SCAN": 2.52, "PBEsol": 2.93, "RPBE": 2.46, "optB86b-vdW": 2.77}, "C-rich": {"r²SCAN": 2.27, "PBEsol": 2.63, "RPBE": 2.19, "optB86b-vdW": 2.49}}, "activation energy with equilibrium vacancies, eV": {"Mo-rich": {"r²SCAN": 4.85, "PBEsol": 5.39, "RPBE": 4.78, "optB86b-vdW": 5.14}, "C-rich": {"r²SCAN": 4.6, "PBEsol": 5.09, "RPBE": 4.51, "optB86b-vdW": 4.86}}, "binding energy of the lowest pair, eV": {"r²SCAN": 0.46, "PBEsol": 0.44, "RPBE": 0.42, "optB86b-vdW": 0.42}, "activation energy at a fixed concentration of vacancies, eV": {"r²SCAN": 2.33, "PBEsol": 2.46, "RPBE": 2.32, "optB86b-vdW": 2.37}, "r²SCAN binding energy of a pair 4.72 Å apart, partly with the quicker settings, eV": 0.03, "directions": "That barrier is for travel along [0 0 1] or any equivalent. A vacancy that goes further than 5.6 Å from the guest wasn't tried, and might open more directions at that barrier.", "migration barrier within the (0 1 0) plane or any equivalent (an upper bound), eV": {"r²SCAN": 2.91, "PBEsol": 2.93, "RPBE": 2.81, "optB86b-vdW": 2.84}, "migration barrier in all three dimensions (an upper bound), eV": {"r²SCAN": 2.98, "PBEsol": 2.98, "RPBE": 2.96, "optB86b-vdW": 2.84}, "agreement": "r²SCAN, PBEsol, RPBE and optB86b-vdW put the migration barrier from 2.75 to 2.90 eV, a spread of 5% of r²SCAN's value."}, "rates": {"about": "Each is log₁₀ of a rate in s⁻¹, as ν exp(−E/kT) with that functional's energy. ν is 4 THz, the frequency in a sine-shaped well of the limiting hop's r²SCAN height, length and mass. That leaves out the entropy and the number of equivalent hops, which can add two or more decades, and an error of 0.1 eV is 0.75 decades at 400 °C.", "one pair's passages over the highest saddle": {"100 °C": {"r²SCAN": -25.0, "PBEsol": -26.6, "RPBE": -24.5, "optB86b-vdW": -25.1}, "400 °C": {"r²SCAN": -8.2, "PBEsol": -9.1, "RPBE": -7.9, "optB86b-vdW": -8.3}, "800 °C": {"r²SCAN": -0.5, "PBEsol": -1.0, "RPBE": -0.3, "optB86b-vdW": -0.5}}}, "the lowest form, in r²SCAN": {"form": "The guest is on a site of Mo, 0.12 Å from its centre. Empty site: Mo (3.0 Å from the guest).", "guest's nearest atoms' distances, Å": {"C": [2.06, 2.09, 2.1]}, "guest's Bader charge, e": -0.08, "guest's Bader volume, Å³": 16.5, "guest's moment, μB": 0.0, "relaxation volume, Å³": -5.5, "atoms around the guest (x y z from it, Å)": "C 1.26 -1.42 -0.80; C -1.12 1.56 -0.82; C -1.11 0.08 1.78; Mo -2.31 -1.46 0.94; Mo 0.04 -1.47 -2.52; Mo 0.04 -2.93 0.06; Mo -2.32 1.55 0.89; Mo -2.37 0.11 -1.72; Mo 0.08 1.54 -2.50; Mo 2.40 0.12 -1.70; Mo 2.45 -1.45 0.90; Mo 0.02 -1.45 2.66; Mo 0.10 1.54 2.66; Mo 0.03 3.09 0.12"}, "the highest saddle, in r²SCAN": {"on a hop in which": "an atom of Mo moves 2.92 Å", "that atom's nearest atoms' distances, Å": {"C": [2.07, 2.07, 2.63], "Mo": [2.47]}, "guest's nearest atoms' distances, Å": {"C": [2.09, 2.11, 2.11], "Mo": [2.69]}, "guest's Bader charge, e": -0.18, "guest's Bader volume, Å³": 15.3, "guest's moment, μB": 0.0, "relaxation volume, Å³": -3.2, "atoms around the guest (x y z from it, Å)": "C 1.26 -1.45 -0.81; C -1.05 1.66 -0.77; C -1.09 0.14 1.80; Mo 1.70 2.08 0.13; Mo -2.29 -1.42 0.96; Mo -2.29 1.57 0.84; Mo -2.33 0.14 -1.72; Mo 0.11 1.58 -2.43; Mo 0.06 -1.46 -2.52; Mo 0.07 -2.94 0.07; Mo 2.46 -1.39 0.90; Mo 2.43 0.05 -1.72; Mo 0.04 -1.43 2.66; Mo 0.14 1.56 2.73"}, "path": {"about": "Energies here are r²SCAN's with the quicker settings, over form A, which is the lowest with the final ones. These hops can be repeated without end, and each round advances the guest by 2.6 Å along [0 0 1] on average.", "forms": {"A": {"energy, eV": 0.0, "form": "The guest is on a site of Mo, 0.12 Å from its centre. Empty site: Mo (3.0 Å from the guest)."}, "B": {"energy, eV": 0.42, "form": "The guest is on a site of Mo, 0.07 Å from its centre. Empty site: Mo (3.0 Å from the guest)."}, "C": {"energy, eV": 0.17, "form": "The guest is on a site of Mo, 0.07 Å from its centre. Empty site: Mo (4.2 Å from the guest)."}, "D": {"energy, eV": 0.45, "form": "The guest is on a site of Mo, 0.09 Å from its centre. Empty site: Mo (2.9 Å from the guest)."}, "E": {"energy, eV": 0.41, "form": "The guest is on a site of Mo, 0.04 Å from its centre. Empty site: Mo (3.0 Å from the guest)."}}, "hops": [{"from": "A", "to": "B", "in which": "an atom of Mo moves 2.92 Å", "top, eV": 2.77}, {"from": "B", "to": "C", "in which": "an atom of Mo moves 2.82 Å", "top, eV": 2.65}, {"from": "C", "to": "D", "in which": "an atom of Mo moves 2.91 Å", "top, eV": 2.68}, {"from": "D", "to": "E", "in which": "the guest moves 2.89 Å", "top, eV": null, "note": "Its top wasn't converged in DFT, but was judged to lie below the highest."}, {"from": "E", "to": "A", "in which": "an atom of Mo moves 2.87 Å", "top, eV": 2.64}]}, "run_times": ["r²SCAN relaxation of the perfect supercell, in our DFT code (144 atoms): 133 s on 16 vCPUs (AMD EPYC).", "r²SCAN single points at the full cutoff, on the fine mesh with a search for lower electronic states, and on the coarse mesh, in our DFT code, 2 runs (143 to 144 atoms): 696 to 727 s each on 32 vCPUs (AMD EPYC).", "single points in PBEsol, RPBE, optB86b-vdW, in our DFT code, 2 runs (143 to 144 atoms): 348 to 395 s each on 8 vCPUs (AMD EPYC).", "relaxations of a reference crystal or molecule in each functional, in our DFT code, 8 runs (1 to 12 atoms): 5 to 66 s each on 8 vCPUs (AMD EPYC, Intel Xeon).", "a search for forms and paths with the learned potential PET-OMat-S 1.0, which only proposes structures (143 atoms): 1,261 s on 8 vCPUs (AMD EPYC).", "a stretch of the search for the lowest path, which is many r²SCAN relaxations and elastic bands, in our DFT code (143 atoms): 565 s on one H100.", "r²SCAN single points at the full cutoff, on the fine mesh with a search for lower electronic states, and on the coarse mesh, in our DFT code, 11 runs (143 to 144 atoms): 42 to 86 s each on one H100.", "single points in PBEsol, RPBE, optB86b-vdW, in our DFT code, 2 runs (143 to 144 atoms): 15 to 80 s each on one H100.", "a search for single sites' forms with the learned potential PET-OMat-S 1.0, which only proposes structures, 2 runs (143 to 144 atoms): 79 to 343 s each on 4 vCPUs (AMD EPYC, Intel Xeon).", "r²SCAN relaxations of one site, in our DFT code, 2 runs (143 to 144 atoms): 456 to 1,645 s each on 8 vCPUs (AMD EPYC, AMD EPYC 9755)."]}